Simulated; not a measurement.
{"material": "amorphous SiO₂/largely crystalline HfO₂ with an oxide layer of 75% Zr and 25% Nb", "family": "dipole layers between amorphous silica and largely crystalline hafnia", "design": {"dopant": "Nb", "codopant": "Zr", "share": 75}, "added_cations_1e14_per_cm2": {"Nb": 1.81, "Zr": 5.44}, "method": "Learned potentials made this structure. NEP89 quenched the two films, and PET-MAD relaxed them, and then, with every mass set to 25 u, melted the middle of the stack at 5000 K, held it at 3200 K for 4.5 ps, cooled it to 1400 K in 9 ps and then to 100 K, and relaxed it. r²SCAN at 500 eV (PAW, Γ point, dipole correction) then relaxed it for up to 12 steps, towards 0.12 eV/Å. Atoms tagged 0 stayed where the potentials put them, and those tagged 2 moved as one body. The undoped stacks' and crystalline oxides' values were calculated beforehand in the DFT code, with the same PAW files. A threshold shift is the vacuum step of a blank, which is the same stack with a layer of HfO₂, less this stack's.", "check_against_measurements": "This method missed its check: for six elements, differences between mean shifts were 0.32 V off, where 0.25 was allowed and predicting no change gives 0.44. That supports a large change's direction, and not its size. The other quantities are unchecked. No measured shift was compared for Nb. No measured shift was compared for Zr.", "limits": "There is no silicon channel, gate metal or fixed charge, and the layer was put at the interface by hand. The potentials have no explicit long-range electrostatics. PET-MAD's energies favour large dipoles more than r²SCAN's do, so it probably exaggerates differences between layers. The slab's free faces can set its gap. The melt's height is fixed by an assumed volume for each oxide, which the added thickness mostly repeats.", "note": "This is one small glass. Its step scatters from glass to glass by 0.6 to 1.2 V, depending on the layer, so only the mean of many is a prediction. A state's shares are as the DFT code divides it among the atoms, and another division would give other shares.", "zero_of_the_shifts": "The blank only adds HfO₂ to HfO₂, which should shift nothing, yet its vacuum step lies 0.26 ± 0.05 V from that of the stack with no layer, for an unknown cause. So the zero of these shifts is unsure by about that much, and those from the blank were mostly more negative than the measured ones. This layer's mean shift is negative from the blank and positive from the stack with no layer, so the calculation doesn't show which way it moves a threshold.", "threshold_shift_of_all_cells_V": {"mean": -0.087, "standard_error": 0.065, "cells": 128, "mean_from_the_stack_with_no_layer": 0.178}, "r2SCAN": {"vacuum_step_hafnia_less_silica_eV": -2.162, "slab_gap_eV": 3.264, "highest_filled_state_shares": {"O": 0.97, "Si": 0.03, "Hf": 0.0, "Nb": 0.0, "Zr": 0.0}, "lowest_empty_state_shares": {"O": 0.33, "Si": 0.01, "Hf": 0.07, "Nb": 0.45, "Zr": 0.14}, "threshold_shift_V": 0.536, "largest_force_left_eV_per_angstrom": 0.108, "dopants": {"Nb": {"effective_coordination_number": 4.53, "oxygen_bond_angstrom": 1.92, "share_of_its_oxygens_on_Si": 0.2, "share_of_its_oxygens_on_Hf": 0.7}, "Zr": {"effective_coordination_number": 5.21, "oxygen_bond_angstrom": 2.084, "share_of_its_oxygens_on_Si": 0.34, "share_of_its_oxygens_on_Hf": 0.66}}, "Si_O_Si_bridges": 41, "oxygens_on_one_Si": 14, "O_O_bonds": 0}, "structure_from_the_learned_potentials": {"cell_angstrom": [10.5, 10.5, 30.0], "elements": "O Si O O O O O O O O O O O Si Si Si O O Si Si O O O O Si Si O Si Si O Si O Si O O O O Si O Si Si O O O Si O O O O O Si O O O O O O O Si O Si O Si O O Si Si Si Si O O O O Hf O O O Hf O O O Hf O O Hf O O Hf Hf O O Hf O O O O Hf O O O O Hf Hf O Hf O Hf Hf O Hf O O O Hf O O Hf O O Hf O O O Hf Hf O Hf O O O O Hf Hf O O Hf O O O O O Hf O O O O Nb O O O O O O Zr O Zr O Zr O Zr O Nb O Zr O O O Zr O", "tags": "1001100011101111001100100000111001101100011111010110100111100001110011001211212221112211222111111221212222212112122211212211211122122112211122211111111111111111111111111", "positions_angstrom": [[6.307, 0.242, 12.573], [8.002, 7.991, 6.347], [7.133, 3.147, 7.718], [7.902, 6.547, 9.763], [9.813, 4.129, 13.504], [8.863, 3.274, 5.81], [6.727, 7.056, 5.96], [1.797, 2.548, 8.796], [1.059, 8.744, 12.311], [7.588, 4.378, 14.814], [3.018, 7.956, 10.046], [3.029, 1.208, 6.882], [0.901, 6.701, 10.602], [4.854, 10.01, 12.644], [8.252, 3.846, 13.431], [2.333, 7.17, 16.174], [7.755, 9.486, 5.685], [6.931, 1.698, 5.461], [5.93, 4.382, 11.916], [1.127, 8.794, 13.927], [6.109, 5.636, 8.093], [7.339, 0.576, 7.821], [10.204, 3.474, 10.399], [2.779, 5.827, 8.698], [5.842, 5.8, 6.506], [6.678, 1.872, 8.588], [9.803, 2.257, 8.265], [6.895, 0.259, 6.262], [4.352, 8.785, 9.755], [2.136, 2.66, 11.423], [1.062, 2.459, 10.266], [10.271, 7.116, 8.478], [10.006, 3.238, 6.947], [1.906, 10.022, 14.584], [5.79, 2.737, 11.771], [5.298, 10.439, 6.264], [5.69, 5.227, 10.561], [6.457, 1.794, 12.947], [10.113, 4.796, 7.393], [2.876, 5.554, 7.098], [8.895, 7.682, 9.136], [7.692, 1.987, 9.915], [7.997, 2.272, 13.126], [4.585, 9.619, 11.113], [0.036, 7.732, 11.476], [3.917, 0.566, 15.916], [8.03, 8.326, 7.931], [2.926, 5.458, 11.286], [1.516, 6.285, 6.514], [2.281, 1.001, 18.524], [2.977, 0.732, 14.533], [4.183, 9.732, 8.43], [3.774, 0.636, 13.126], [0.881, 2.665, 6.298], [4.234, 6.1, 6.375], [9.475, 8.468, 10.458], [1.787, 7.38, 14.588], [4.726, 8.878, 13.814], [2.414, 6.465, 10.138], [3.01, 3.944, 6.905], [10.464, 6.344, 7.054], [6.355, 4.455, 5.69], [4.367, 0.51, 7.468], [0.269, 4.829, 16.16], [0.002, 1.142, 10.37], [6.321, 6.302, 9.531], [2.219, 2.569, 7.217], [7.271, 3.165, 6.105], [9.325, 2.185, 9.805], [5.572, 7.737, 9.576], [9.401, 7.14, 6.048], [5.075, 1.674, 8.37], [7.379, 7.463, 20.832], [9.149, 10.206, 24.111], [0.28, 2.29, 16.915], [0.322, 7.273, 20.918], [5.649, 8.743, 22.718], [9.078, 6.274, 20.438], [2.149, 0.966, 22.531], [2.15, 3.491, 22.72], [7.4, 1.0, 24.487], [7.086, 5.673, 16.145], [0.684, 2.245, 20.722], [7.236, 7.816, 16.736], [7.398, 7.624, 23.008], [3.898, 6.25, 24.479], [3.437, 8.332, 16.498], [5.513, 1.101, 20.364], [2.15, 10.208, 24.113], [3.9, 9.058, 24.539], [9.147, 0.96, 22.528], [3.888, 4.704, 17.906], [0.164, 10.269, 20.405], [5.777, 7.077, 18.743], [10.319, 4.972, 19.258], [5.165, 4.403, 19.546], [8.664, 8.984, 15.705], [3.9, 1.0, 24.483], [2.15, 8.741, 22.72], [9.194, 0.504, 15.229], [5.65, 6.217, 22.526], [9.99, 6.1, 17.462], [3.899, 2.375, 23.012], [9.149, 3.486, 22.723], [5.649, 4.96, 24.108], [7.396, 3.81, 24.538], [3.898, 7.627, 23.01], [1.808, 3.539, 15.889], [7.398, 9.058, 24.535], [2.095, 0.463, 20.399], [2.132, 3.708, 18.039], [0.4, 3.807, 24.538], [8.221, 4.934, 17.679], [5.65, 10.209, 24.111], [9.151, 8.737, 22.72], [0.396, 6.248, 24.488], [7.125, 8.525, 18.696], [2.86, 5.986, 19.024], [9.153, 6.21, 22.527], [2.236, 7.274, 20.245], [2.144, 6.215, 22.529], [3.9, 3.81, 24.538], [7.54, 4.924, 20.309], [0.506, 3.078, 18.941], [0.399, 7.621, 23.013], [5.664, 1.948, 18.505], [5.708, 6.114, 20.441], [9.087, 2.146, 18.905], [0.4, 9.057, 24.539], [7.399, 6.251, 24.479], [1.789, 4.712, 14.099], [2.149, 4.959, 24.111], [7.398, 2.373, 23.013], [8.931, 7.411, 18.744], [4.078, 7.373, 20.98], [0.4, 2.372, 23.012], [5.649, 3.492, 22.717], [5.86, 4.288, 17.103], [6.971, 9.444, 14.868], [7.276, 10.16, 19.97], [5.652, 0.966, 22.531], [9.149, 4.958, 24.112], [0.397, 0.998, 24.483], [2.233, 8.992, 19.294], [7.298, 2.199, 20.811], [7.464, 4.715, 12.306], [5.476, 8.541, 15.614], [7.533, 2.28, 16.766], [5.554, 9.539, 17.421], [2.218, 2.15, 14.487], [8.719, 10.025, 17.552], [9.055, 6.656, 15.655], [4.791, 4.633, 13.03], [10.479, 5.826, 14.218], [3.783, 3.25, 16.335], [5.431, 2.173, 16.309], [2.981, 5.699, 16.323], [2.93, 4.051, 12.614], [3.792, 1.942, 20.925], [7.093, 3.55, 18.826], [4.305, 10.143, 19.78], [9.102, 1.312, 16.816], [5.767, 2.074, 14.402], [8.967, 0.703, 20.41], [9.867, 6.814, 12.626], [10.148, 8.688, 14.488], [5.496, 6.726, 15.367], [3.521, 9.942, 17.93], [1.021, 7.366, 17.111]]}, "structure_after_r2SCAN": {"cell_angstrom": [10.5, 10.5, 30.0], "elements": "O Si O O O O O O O O O O O Si Si Si O O Si Si O O O O Si Si O Si Si O Si O Si O O O O Si O Si Si O O O Si O O O O O Si O O O O O O O Si O Si O Si O O Si Si Si Si O O O O Hf O O O Hf O O O Hf O O Hf O O Hf Hf O O Hf O O O O Hf O O O O Hf Hf O Hf O Hf Hf O Hf O O O Hf O O Hf O O Hf O O O Hf Hf O Hf O O O O Hf Hf O O Hf O O O O O Hf O O O O Nb O O O O O O Zr O Zr O Zr O Zr O Nb O Zr O O O Zr O", "tags": "1001100011101111001100100000111001101100011111010110100111100001110011001211212221112211222111111221212222212112122211212211211122122112211122211111111111111111111111111", "positions_angstrom": [[6.377, 0.55, 12.477], [8.002, 7.991, 6.347], [7.133, 3.147, 7.718], [7.927, 6.537, 9.766], [9.87, 4.464, 13.321], [8.863, 3.274, 5.81], [6.727, 7.056, 5.96], [1.797, 2.548, 8.796], [1.112, 9.077, 12.181], [7.776, 4.794, 14.751], [3.222, 7.909, 10.142], [3.029, 1.208, 6.882], [0.975, 6.932, 10.6], [4.929, 10.319, 12.554], [8.299, 4.196, 13.324], [2.396, 7.629, 16.082], [7.755, 9.486, 5.685], [6.931, 1.698, 5.461], [5.857, 4.641, 11.909], [1.161, 9.19, 13.796], [6.109, 5.636, 8.093], [7.339, 0.576, 7.821], [10.192, 3.506, 10.376], [2.779, 5.827, 8.698], [5.842, 5.8, 6.506], [6.678, 1.872, 8.588], [9.803, 2.257, 8.265], [6.895, 0.259, 6.262], [4.45, 8.85, 9.766], [2.104, 2.684, 11.44], [1.05, 2.488, 10.265], [10.271, 7.116, 8.478], [10.006, 3.238, 6.947], [2.003, 10.399, 14.437], [5.803, 3.001, 11.728], [5.298, 10.439, 6.264], [5.57, 5.47, 10.566], [6.52, 2.092, 12.893], [10.113, 4.796, 7.393], [2.876, 5.554, 7.098], [8.895, 7.682, 9.136], [7.686, 1.999, 9.917], [8.047, 2.616, 13.049], [4.662, 9.789, 11.068], [0.104, 8.0, 11.413], [3.991, 0.963, 15.825], [8.03, 8.326, 7.931], [2.814, 5.402, 11.255], [1.516, 6.285, 6.514], [2.431, 1.455, 18.406], [3.085, 1.09, 14.434], [4.183, 9.732, 8.43], [3.882, 0.997, 13.02], [0.881, 2.665, 6.298], [4.234, 6.1, 6.375], [9.463, 8.578, 10.389], [1.778, 7.787, 14.522], [4.775, 9.247, 13.772], [2.452, 6.495, 10.138], [3.01, 3.944, 6.905], [10.464, 6.344, 7.054], [6.355, 4.455, 5.69], [4.367, 0.51, 7.468], [0.354, 5.268, 16.166], [-0.01, 1.175, 10.383], [6.338, 6.397, 9.49], [2.219, 2.569, 7.217], [7.271, 3.165, 6.105], [9.318, 2.208, 9.801], [5.73, 7.899, 9.514], [9.401, 7.14, 6.048], [5.075, 1.674, 8.37], [7.446, 8.021, 20.755], [9.216, 10.754, 24.032], [0.367, 2.74, 16.862], [0.388, 7.83, 20.846], [5.715, 9.291, 22.638], [9.148, 6.841, 20.358], [2.216, 1.514, 22.452], [2.216, 4.039, 22.64], [7.466, 1.548, 24.408], [7.191, 6.119, 16.027], [0.767, 2.837, 20.633], [7.317, 8.293, 16.645], [7.465, 8.172, 22.928], [3.964, 6.799, 24.399], [3.524, 8.776, 16.405], [5.591, 1.623, 20.284], [2.216, 10.756, 24.033], [3.967, 9.606, 24.459], [9.214, 1.508, 22.449], [3.965, 5.183, 17.82], [0.248, 10.868, 20.29], [5.843, 7.643, 18.667], [10.403, 5.552, 19.194], [5.266, 4.95, 19.452], [8.722, 9.483, 15.588], [3.966, 1.548, 24.403], [2.216, 9.289, 22.641], [9.21, 1.029, 15.15], [5.716, 6.765, 22.447], [10.058, 6.641, 17.366], [3.965, 2.924, 22.932], [9.215, 4.034, 22.643], [5.716, 5.508, 24.028], [7.462, 4.358, 24.458], [3.964, 8.175, 22.93], [1.887, 3.934, 15.871], [7.464, 9.606, 24.455], [2.204, 0.995, 20.295], [2.211, 4.188, 18.011], [0.467, 4.355, 24.458], [8.296, 5.449, 17.602], [5.716, 10.757, 24.032], [9.217, 9.285, 22.64], [0.463, 6.796, 24.408], [7.213, 9.068, 18.6], [2.981, 6.5, 18.936], [9.219, 6.758, 22.447], [2.306, 7.755, 20.169], [2.21, 6.763, 22.449], [3.966, 4.358, 24.458], [7.618, 5.488, 20.213], [0.529, 3.661, 18.875], [0.465, 8.169, 22.933], [5.732, 2.472, 18.442], [5.778, 6.672, 20.351], [9.142, 2.697, 18.824], [0.466, 9.605, 24.46], [7.465, 6.799, 24.4], [1.82, 5.017, 14.078], [2.215, 5.507, 24.031], [7.464, 2.921, 22.934], [9.002, 7.94, 18.652], [4.139, 7.904, 20.905], [0.466, 2.92, 22.932], [5.715, 4.04, 22.638], [5.942, 4.772, 16.994], [7.024, 9.89, 14.758], [7.361, 10.711, 19.882], [5.718, 1.514, 22.451], [9.216, 5.506, 24.032], [0.463, 1.546, 24.404], [2.333, 9.497, 19.268], [7.367, 2.747, 20.742], [7.386, 5.032, 12.278], [5.562, 8.966, 15.546], [7.597, 2.761, 16.713], [5.659, 10.056, 17.317], [2.364, 2.542, 14.41], [8.768, 10.503, 17.458], [9.16, 7.138, 15.566], [4.725, 4.823, 13.04], [10.544, 6.097, 14.162], [3.857, 3.678, 16.294], [5.508, 2.602, 16.263], [3.039, 6.158, 16.251], [2.897, 4.072, 12.647], [3.865, 2.465, 20.837], [7.162, 4.093, 18.749], [4.418, 10.647, 19.703], [9.166, 1.792, 16.752], [5.869, 2.386, 14.365], [9.036, 1.266, 20.334], [9.952, 7.194, 12.655], [10.186, 9.267, 14.357], [5.581, 7.147, 15.303], [3.617, 10.391, 17.858], [1.115, 7.871, 17.055]]}, "run_times": ["melt and quench of 2 cells with the learned potential PET-MAD, 64 runs (169 atoms): 2,537 to 5,374 s each on 4 vCPUs (AMD EPYC, Intel Xeon).", "r²SCAN relaxation, 128 runs (169 atoms): 93 to 1,081 s each on 16 vCPUs (AMD EPYC, Intel Xeon).", "HSE06 single point, 4 runs (169 atoms): 486 to 819 s each on 16 vCPUs (AMD EPYC, Intel Xeon)."]}